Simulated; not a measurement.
{"material": "Hg₀.₃₇₅Mg₀.₆₂₅Te/InSb on InSb(110)", "family": "junctions between semiconductors of different families", "design": {"substrate": "InSb", "face": "110", "first": "Hg0.375Mg0.625Te", "second": "InSb"}, "junction": "Hg₀.₃₇₅Mg₀.₆₂₅Te/InSb on InSb(110)", "substrate": "InSb", "face": "110", "method": "VASP. Each layer is strained to the substrate's lattice and relaxed in r²SCAN+rVV10. Its band edges are HSE06's, plus the shift that spin–orbit coupling gives the valence edge in r²SCAN. A superlattice of the two, relaxed in r²SCAN, lines them up. An alloy's conduction edge is the centre of its lowest unfolded valley. Its valence edge comes from the centre of its cell's three top levels, split again by the standard three-band formula, with its parents' calculated splitting under this strain and the cell's own strength of spin–orbit coupling.", "check_against_measurements": {"summary": "Against 14 measured junctions between families, the barrier for holes missed by 0.38 eV on average and by up to 0.75. Ten have germanium or its tin alloy as one side, six of them from one laboratory, and all ten steps came out too large in size. Only two join a III–V to a II–VI, and both came out about 0.2 eV too small. The other two, with silicon and copper chloride, came out 0.6 eV too small, and silicon-rich layers were left out of these rules after that was seen. Ten were measured on (001), where the offset depends on the interface's make-up, and all were calculated on (110). Barriers for electrons missed by 0.34 on average, their changes were no better than predicting none, and the gaps weren't scored.", "properties": {"barrier for holes": {"bar": "missed, with values 0.38 eV off on average against a bar of 0.34, though its error in a change is 0.17 where predicting no change has 0.49", "least_change_taken_as_resolved": "0.65 eV"}}, "failed": {"barrier for electrons": "an error in a change of 0.34 eV, against a bar of 0.17 and 0.33 for predicting no change"}}, "limits": "The atoms are at rest and the interfaces abrupt. Each layer is taken as coherent and uniform, whether or not it could be grown so. This method's gaps are mostly too small, by up to about 0.3 eV in cubic III–V compounds, 0.5 in cubic II–VI ones and 0.9 in ZnO, so it can close a narrow gap that is really open. Real interfaces between families mix and dope each other, which is left out. Against the centre of the top levels in cells of 256 atoms, in r²SCAN without spin–orbit coupling, an alloy's valence edge was mostly within 0.04 eV, but up to 0.12 too low in alloys of very unlike anions, whose highest, partly localised level lay up to 0.18 above it. The small cell also mixes the valleys, so the conduction edge can lie 0.3 eV above the cell's lowest level, and is then uncertain by about 0.1.", "definition": "A barrier is the step in energy that a carrier meets in passing from the first layer into the second, as the mean of the superlattice's two interfaces. For electrons it is the second layer's conduction edge less the first's, and for holes the first layer's valence edge less the second's.", "barriers_eV": {"HSE06": {"electrons": -0.492, "holes": -0.826}, "HSE06 with spin–orbit coupling": {"electrons": -0.492, "holes": -0.841}}, "alignment_as_calculated": "of type I, with both carriers in the second layer, though its smaller barrier is near enough to zero for the method's error to change the type", "first_layer": {"material": "Hg0.375Mg0.625Te", "cell": "one special quasirandom structure of 32 atoms", "unstrained_a_by_Vegards_law_A": 6.484, "mean_strain_in_plane_percent": 0.66, "strain_along_growth_axis_percent": -0.64, "mean_tensile_stress_in_plane_GPa": 0.5, "mean_bond_lengths_A": {"Hg–Te": 2.842, "Mg–Te": 2.798}, "band_gap_eV": {"HSE06": 1.626, "HSE06 with spin–orbit coupling": 1.41}, "HSE06_valleys_above_conduction_edge_eV": {"Γ": [0.0], "L": [0.83, 0.83, 1.09, 1.07], "X": [1.38, 1.38, 1.47], "Δ": [1.48, 1.48, 1.53]}, "splitting_of_top_two_valence_bands_from_its_parents_under_this_strain_eV": 0.041, "small_cells_own_highest_level_above_the_valence_edge_eV": 0.04, "structure_before_relaxing": {"cell_A": [[9.231, 0.0, 0.0], [0.0, 13.054, 0.0], [0.0, 0.0, 9.133]], "symbols": ["Hg", "Te", "Hg", "Te", "Mg", "Te", "Hg", "Te", "Hg", "Te", "Mg", "Te", "Hg", "Te", "Mg", "Te", "Mg", "Te", "Mg", "Te", "Mg", "Te", "Mg", "Te", "Hg", "Te", "Mg", "Te", "Mg", "Te", "Mg", "Te"], "positions_A": [[0.0, 0.0, 1.142], [0.0, 1.632, 3.425], [2.308, 3.264, 3.425], [2.308, 4.895, 1.142], [0.0, 0.0, 5.708], [0.0, 1.632, 7.992], [2.308, 3.264, 7.992], [2.308, 4.895, 5.708], [0.0, 6.527, 1.142], [0.0, 8.159, 3.425], [2.308, 9.79, 3.425], [2.308, 11.422, 1.142], [0.0, 6.527, 5.708], [0.0, 8.159, 7.992], [2.308, 9.79, 7.992], [2.308, 11.422, 5.708], [4.615, 0.0, 1.142], [4.615, 1.632, 3.425], [6.923, 3.264, 3.425], [6.923, 4.895, 1.142], [4.615, 0.0, 5.708], [4.615, 1.632, 7.992], [6.923, 3.264, 7.992], [6.923, 4.895, 5.708], [4.615, 6.527, 1.142], [4.615, 8.159, 3.425], [6.923, 9.79, 3.425], [6.923, 11.422, 1.142], [4.615, 6.527, 5.708], [4.615, 8.159, 7.992], [6.923, 9.79, 7.992], [6.923, 11.422, 5.708]]}, "structure_after_relaxing": {"cell_A": [[9.231, 0.0, 0.0], [0.0, 13.054, 0.0], [0.0, 0.0, 9.111]], "symbols": ["Hg", "Te", "Hg", "Te", "Mg", "Te", "Hg", "Te", "Hg", "Te", "Mg", "Te", "Hg", "Te", "Mg", "Te", "Mg", "Te", "Mg", "Te", "Mg", "Te", "Mg", "Te", "Hg", "Te", "Mg", "Te", "Mg", "Te", "Mg", "Te"], "positions_A": [[-0.007, -0.014, 1.139], [-0.029, 1.627, 3.458], [2.315, 3.231, 3.422], [2.312, 4.902, 1.138], [0.004, -0.055, 5.696], [-0.029, 1.628, 7.933], [2.315, 3.232, 7.963], [2.321, 4.93, 5.693], [-0.005, 6.531, 1.138], [-0.003, 8.225, 3.415], [2.313, 9.791, 3.419], [2.34, 11.411, 1.14], [-0.022, 6.528, 5.693], [-0.003, 8.225, 7.973], [2.313, 9.791, 7.972], [2.318, 11.429, 5.695], [4.612, -0.003, 1.138], [4.66, 1.608, 3.417], [6.924, 3.26, 3.42], [6.926, 4.867, 1.139], [4.615, -0.011, 5.694], [4.66, 1.609, 7.97], [6.924, 3.26, 7.97], [6.883, 4.882, 5.695], [4.626, 6.545, 1.139], [4.615, 8.198, 3.457], [6.917, 9.79, 3.42], [6.879, 11.4, 1.14], [4.62, 6.525, 5.695], [4.615, 8.198, 7.932], [6.917, 9.791, 7.971], [6.917, 11.426, 5.695]]}}, "second_layer": {"material": "InSb", "cell": "four atoms", "unstrained_a_by_Vegards_law_A": 6.527, "mean_strain_in_plane_percent": 0.0, "strain_along_growth_axis_percent": 0.0, "mean_tensile_stress_in_plane_GPa": 0.0, "mean_bond_lengths_A": {"In–Sb": 2.826}, "band_gap_eV": {"HSE06": 0.308, "HSE06 with spin–orbit coupling": 0.077}, "HSE06_valleys_above_conduction_edge_eV": {"Γ": [-0.0], "L": [0.74, 0.74, 0.74, 0.74], "Δ": [1.42, 1.42, 1.42], "X": [1.55, 1.55, 1.55]}, "r2SCAN_splitting_of_top_two_valence_bands_eV": 0.0, "structure_before_relaxing": {"cell_A": [[4.615, 0.0, 0.0], [0.0, 6.527, 0.0], [0.0, 0.0, 4.615]], "symbols": ["In", "Sb", "In", "Sb"], "positions_A": [[0.0, 0.0, 1.154], [0.0, 1.632, 3.461], [2.308, 3.264, 3.461], [2.308, 4.895, 1.154]]}, "structure_after_relaxing": {"cell_A": [[4.615, 0.0, 0.0], [0.0, 6.527, 0.0], [0.0, 0.0, 4.615]], "symbols": ["In", "Sb", "In", "Sb"], "positions_A": [[0.0, 0.0, 1.154], [0.0, 1.632, 3.461], [2.308, 3.264, 3.461], [2.308, 4.895, 1.154]]}}, "superlattice_before_relaxing": {"cell_A": [[9.231, 0.0, 0.0], [0.0, 13.054, 0.0], [0.0, 0.0, 36.684]], "symbols": ["Hg", "Te", "Hg", "Te", "Mg", "Te", "Hg", "Te", "Hg", "Te", "Mg", "Te", "Hg", "Te", "Mg", "Te", "Mg", "Te", "Mg", "Te", "Mg", "Te", "Mg", "Te", "Hg", "Te", "Mg", "Te", "Mg", "Te", "Mg", "Te", "Hg", "Te", "Hg", "Te", "Mg", "Te", "Hg", "Te", "Hg", "Te", "Mg", "Te", "Hg", "Te", "Mg", "Te", "Mg", "Te", "Mg", "Te", "Mg", "Te", "Mg", "Te", "Hg", "Te", "Mg", "Te", "Mg", "Te", "Mg", "Te", "In", "Sb", "In", "Sb", "In", "Sb", "In", "Sb", "In", "Sb", "In", "Sb", "In", "Sb", "In", "Sb", "In", "Sb", "In", "Sb", "In", "Sb", "In", "Sb", "In", "Sb", "In", "Sb", "In", "Sb", "In", "Sb", "In", "Sb", "In", "Sb", "In", "Sb", "In", "Sb", "In", "Sb", "In", "Sb", "In", "Sb", "In", "Sb", "In", "Sb", "In", "Sb", "In", "Sb", "In", "Sb", "In", "Sb", "In", "Sb", "In", "Sb", "In", "Sb"], "positions_A": [[9.224, 13.04, 1.139], [9.202, 1.627, 3.458], [2.315, 3.231, 3.422], [2.312, 4.902, 1.138], [0.004, 12.999, 5.696], [9.202, 1.628, 7.933], [2.315, 3.232, 7.963], [2.321, 4.93, 5.693], [9.226, 6.531, 1.138], [9.228, 8.225, 3.415], [2.313, 9.791, 3.419], [2.34, 11.411, 1.14], [9.208, 6.528, 5.693], [9.228, 8.225, 7.973], [2.313, 9.791, 7.972], [2.318, 11.429, 5.695], [4.612, 13.051, 1.138], [4.66, 1.608, 3.417], [6.924, 3.26, 3.42], [6.926, 4.867, 1.139], [4.615, 13.043, 5.694], [4.66, 1.609, 7.97], [6.924, 3.26, 7.97], [6.883, 4.882, 5.695], [4.626, 6.545, 1.139], [4.615, 8.198, 3.457], [6.917, 9.79, 3.42], [6.879, 11.4, 1.14], [4.62, 6.525, 5.695], [4.615, 8.198, 7.932], [6.917, 9.791, 7.971], [6.917, 11.426, 5.695], [9.224, 13.04, 10.251], [9.202, 1.627, 12.569], [2.315, 3.231, 12.534], [2.312, 4.902, 10.249], [0.004, 12.999, 14.807], [9.202, 1.628, 17.044], [2.315, 3.232, 17.075], [2.321, 4.93, 14.804], [9.226, 6.531, 10.25], [9.228, 8.225, 12.526], [2.313, 9.791, 12.53], [2.34, 11.411, 10.251], [9.208, 6.528, 14.805], [9.228, 8.225, 17.084], [2.313, 9.791, 17.084], [2.318, 11.429, 14.806], [4.612, 13.051, 10.249], [4.66, 1.608, 12.528], [6.924, 3.26, 12.531], [6.926, 4.867, 10.25], [4.615, 13.043, 14.805], [4.66, 1.609, 17.082], [6.924, 3.26, 17.081], [6.883, 4.882, 14.806], [4.626, 6.545, 10.25], [4.615, 8.198, 12.568], [6.917, 9.79, 12.531], [6.879, 11.4, 10.251], [4.62, 6.525, 14.806], [4.615, 8.198, 17.043], [6.917, 9.791, 17.082], [6.917, 11.426, 14.806], [0.0, 0.0, 19.376], [0.0, 1.632, 21.684], [2.308, 3.264, 21.684], [2.308, 4.895, 19.376], [0.0, 0.0, 23.992], [0.0, 1.632, 26.299], [2.308, 3.264, 26.299], [2.308, 4.895, 23.992], [0.0, 0.0, 28.607], [0.0, 1.632, 30.914], [2.308, 3.264, 30.914], [2.308, 4.895, 28.607], [0.0, 0.0, 33.222], [0.0, 1.632, 35.53], [2.308, 3.264, 35.53], [2.308, 4.895, 33.222], [0.0, 6.527, 19.376], [0.0, 8.159, 21.684], [2.308, 9.79, 21.684], [2.308, 11.422, 19.376], [0.0, 6.527, 23.992], [0.0, 8.159, 26.299], [2.308, 9.79, 26.299], [2.308, 11.422, 23.992], [0.0, 6.527, 28.607], [0.0, 8.159, 30.914], [2.308, 9.79, 30.914], [2.308, 11.422, 28.607], [0.0, 6.527, 33.222], [0.0, 8.159, 35.53], [2.308, 9.79, 35.53], [2.308, 11.422, 33.222], [4.615, 0.0, 19.376], [4.615, 1.632, 21.684], [6.923, 3.264, 21.684], [6.923, 4.895, 19.376], [4.615, 0.0, 23.992], [4.615, 1.632, 26.299], [6.923, 3.264, 26.299], [6.923, 4.895, 23.992], [4.615, 0.0, 28.607], [4.615, 1.632, 30.914], [6.923, 3.264, 30.914], [6.923, 4.895, 28.607], [4.615, 0.0, 33.222], [4.615, 1.632, 35.53], [6.923, 3.264, 35.53], [6.923, 4.895, 33.222], [4.615, 6.527, 19.376], [4.615, 8.159, 21.684], [6.923, 9.79, 21.684], [6.923, 11.422, 19.376], [4.615, 6.527, 23.992], [4.615, 8.159, 26.299], [6.923, 9.79, 26.299], [6.923, 11.422, 23.992], [4.615, 6.527, 28.607], [4.615, 8.159, 30.914], [6.923, 9.79, 30.914], [6.923, 11.422, 28.607], [4.615, 6.527, 33.222], [4.615, 8.159, 35.53], [6.923, 9.79, 35.53], [6.923, 11.422, 33.222]]}, "superlattice_after_relaxing": {"cell_A": [[9.231, 0.0, 0.0], [0.0, 13.054, 0.0], [0.0, 0.0, 36.684]], "symbols": ["Hg", "Te", "Hg", "Te", "Mg", "Te", "Hg", "Te", "Hg", "Te", "Mg", "Te", "Hg", "Te", "Mg", "Te", "Mg", "Te", "Mg", "Te", "Mg", "Te", "Mg", "Te", "Hg", "Te", "Mg", "Te", "Mg", "Te", "Mg", "Te", "Hg", "Te", "Hg", "Te", "Mg", "Te", "Hg", "Te", "Hg", "Te", "Mg", "Te", "Hg", "Te", "Mg", "Te", "Mg", "Te", "Mg", "Te", "Mg", "Te", "Mg", "Te", "Hg", "Te", "Mg", "Te", "Mg", "Te", "Mg", "Te", "In", "Sb", "In", "Sb", "In", "Sb", "In", "Sb", "In", "Sb", "In", "Sb", "In", "Sb", "In", "Sb", "In", "Sb", "In", "Sb", "In", "Sb", "In", "Sb", "In", "Sb", "In", "Sb", "In", "Sb", "In", "Sb", "In", "Sb", "In", "Sb", "In", "Sb", "In", "Sb", "In", "Sb", "In", "Sb", "In", "Sb", "In", "Sb", "In", "Sb", "In", "Sb", "In", "Sb", "In", "Sb", "In", "Sb", "In", "Sb", "In", "Sb", "In", "Sb"], "positions_A": [[9.221, 13.155, 0.999], [9.19, 1.523, 3.496], [2.3, 3.117, 3.433], [2.31, 4.858, 1.175], [0.009, 12.907, 5.723], [9.195, 1.537, 7.948], [2.317, 3.139, 7.953], [2.339, 4.844, 5.692], [9.225, 6.569, 0.984], [9.227, 8.118, 3.415], [2.311, 9.669, 3.458], [2.297, 11.369, 1.211], [9.223, 6.446, 5.701], [9.226, 8.148, 7.983], [2.315, 9.708, 7.969], [2.32, 11.342, 5.702], [4.608, 12.957, 1.197], [4.666, 1.511, 3.467], [6.929, 3.158, 3.447], [6.923, 4.836, 1.201], [4.621, 12.937, 5.73], [4.667, 1.515, 7.99], [6.923, 3.176, 7.964], [6.89, 4.797, 5.702], [4.623, 6.585, 1.02], [4.614, 8.099, 3.481], [6.916, 9.67, 3.452], [6.919, 11.363, 1.201], [4.637, 6.441, 5.71], [4.611, 8.11, 7.945], [6.906, 9.704, 7.965], [6.923, 11.336, 5.699], [9.208, 12.941, 10.262], [9.193, 1.534, 12.582], [2.315, 3.133, 12.534], [2.307, 4.806, 10.251], [0.013, 12.923, 14.819], [9.237, 1.566, 17.051], [2.311, 3.327, 17.277], [2.343, 4.814, 14.814], [9.227, 6.45, 10.256], [9.221, 8.15, 12.54], [2.314, 9.703, 12.511], [2.337, 11.322, 10.245], [9.242, 6.405, 14.783], [9.226, 8.139, 17.087], [2.317, 9.722, 17.047], [2.314, 11.339, 14.776], [4.601, 12.965, 10.263], [4.665, 1.508, 12.546], [6.921, 3.168, 12.516], [6.927, 4.774, 10.247], [4.61, 12.938, 14.813], [4.62, 1.566, 17.056], [6.931, 3.158, 17.04], [6.888, 4.791, 14.779], [4.622, 6.449, 10.257], [4.612, 8.112, 12.581], [6.904, 9.708, 12.52], [6.86, 11.306, 10.245], [4.623, 6.42, 14.79], [4.616, 8.104, 17.046], [6.911, 9.727, 17.043], [6.923, 11.35, 14.781], [-0.003, -0.032, 19.451], [-0.011, 1.722, 21.663], [2.307, 3.335, 21.707], [2.306, 4.995, 19.433], [0.001, 0.091, 23.971], [0.001, 1.721, 26.285], [2.308, 3.353, 26.313], [2.308, 4.981, 24.005], [-0.001, 0.091, 28.593], [-0.001, 1.724, 30.9], [2.308, 3.357, 30.925], [2.307, 4.99, 28.617], [-0.0, 0.095, 33.209], [0.001, 1.73, 35.498], [2.362, 3.277, 35.488], [2.31, 4.984, 33.239], [-0.055, 6.54, 19.48], [-0.003, 8.275, 21.695], [2.308, 9.914, 21.637], [2.309, 11.428, 19.273], [-0.0, 6.617, 23.982], [0.001, 8.252, 26.29], [2.309, 9.885, 26.292], [2.309, 11.509, 23.977], [-0.001, 6.621, 28.595], [-0.001, 8.249, 30.905], [2.308, 9.884, 30.924], [2.307, 11.512, 28.609], [-0.001, 6.614, 33.208], [-0.001, 8.24, 35.504], [2.311, 9.842, 35.48], [2.32, 11.535, 33.225], [4.62, -0.031, 19.457], [4.627, 1.724, 21.668], [6.925, 3.384, 21.651], [6.927, 4.876, 19.264], [4.616, 0.094, 23.977], [4.615, 1.719, 26.296], [6.923, 3.352, 26.298], [6.923, 4.981, 23.985], [4.616, 0.09, 28.607], [4.615, 1.725, 30.914], [6.922, 3.358, 30.925], [6.924, 4.986, 28.609], [4.614, 0.146, 33.255], [4.614, 1.61, 35.651], [6.869, 3.275, 35.494], [6.918, 4.984, 33.244], [4.672, 6.532, 19.473], [4.621, 8.274, 21.684], [6.924, 9.92, 21.657], [6.923, 11.416, 19.281], [4.617, 6.617, 23.974], [4.615, 8.249, 26.284], [6.922, 9.882, 26.297], [6.922, 11.514, 23.991], [4.616, 6.619, 28.591], [4.615, 8.252, 30.899], [6.922, 9.885, 30.924], [6.923, 11.511, 28.61], [4.614, 6.619, 33.2], [4.614, 8.225, 35.514], [6.916, 9.839, 35.471], [6.909, 11.538, 33.221]]}, "run_times": ["r²SCAN+rVV10 relaxation of a strained layer in VASP, 2 runs (4 to 32 atoms): 134 to 6,126 s each on 16 vCPUs (AMD EPYC, Intel Xeon).", "r²SCAN and HSE06 levels of a strained layer in VASP, 2 runs (4 to 32 atoms): 279 to 2,603 s each on 16 vCPUs (AMD EPYC, Intel Xeon).", "r²SCAN levels of a strained layer, without and with spin–orbit coupling, in VASP, 2 runs (4 to 32 atoms): 91 to 2,930 s each on 16 vCPUs (AMD EPYC).", "r²SCAN relaxation of the superlattice in VASP (128 atoms): 5,253 s on 60 vCPUs (AMD EPYC)."]}